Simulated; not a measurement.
{"formula": "C10H13BiI2O2", "space_group": "C2/c", "property": "spin–orbit splittings at the band edges", "method": {"name": "r²SCAN with spin–orbit coupling", "program": "dft", "known_error": "In our tests on 11 semiconductors with no atom heavier than tellurium, r²SCAN's split-off energies were typically 5% under the measured ones (in Carrier and Wei, arXiv:cond-mat/0403409), while its gaps are usually too narrow, and its spin splittings have had only one test against measurement (Sakano et al., arXiv:1205.3005)."}, "notes": ["The bands, and so the gap, were made self-consistent with spin–orbit coupling, with no atom moved.", "The crystal has an inversion, which with time reversal keeps every level twofold, so no band's spins are split.", "Coordinates of k are in the reciprocal axes of the conventional cell.", "The remaining notes are on the crystal's structure and ground state.", "In a crystal of molecules, the gap in r²SCAN+rVV10 was typically 35 to 45% narrower than by G₀W₀ in our tests.", "With spin–orbit coupling a gap in r²SCAN+rVV10 is usually too narrow, so it needn't be nearer the real one than the gap without."], "structure": {"cell": {"a": 15.158, "b": 11.847, "c": 8.618, "beta": 116.4}, "sites": [["H", "4e", 0, 0.1485, 0.25], ["H", "8f", 0.122, 0.0456, 0.5032], ["H", "8f", 0.1105, 0.1911, 0.1449], ["H", "8f", 0.1751, 0.3779, 0.2244], ["H", "8f", 0.2113, 0.1436, 0.1103], ["H", "8f", 0.225, 0.4428, 0.0938], ["H", "8f", 0.2184, 0.1816, 0.7839], ["C", "4e", 0, 0.0569, 0.25], ["C", "4e", 0, 0.8231, 0.25], ["C", "8f", 0.069, 0.0012, 0.8924], ["C", "8f", 0.0686, 0.1188, 0.8932], ["C", "8f", 0.1386, 0.1834, 0.0479], ["C", "8f", 0.2123, 0.363, 0.1427], ["Bi", "4e", 0, 0.6347, 0.25], ["O", "8f", 0.1508, 0.2956, 0.9953], ["I", "8f", 0.0976, 0.3523, 0.5066]], "relaxed_in": "r²SCAN+rVV10", "starting_structure": "a measured one from the Crystallography Open Database"}, "values": {"r²SCAN_gap_without_the_coupling_eV": 3.05, "r²SCAN_gap_with_the_coupling_eV": 2.54, "valence_top_at": "near k = (0.75, 0.1, −0.52)", "conduction_bottom_at": "near k = (0.04, 0.5, 0.33)", "valence_spin_splitting_meV": 0, "valence_spin_splitting_coefficient_α_eV_Å": 0, "conduction_spin_splitting_meV": 0, "conduction_spin_splitting_coefficient_α_eV_Å": 0}, "ground_state": {"method": "r²SCAN+rVV10", "program": "dft", "energy_above_hull_meV_per_atom": 194, "magnetic_order": "none"}, "notes_on_the_results": {"notes": ["Without the coupling, neither edge is a threefold level that lies clear of the other bands, so no split-off energy is given."]}, "run_times": {"this_property": ["r²SCAN single point, 2 runs (56 atoms): 9 s (18 k-points) and 27 s (75 k-points) on 16 vCPUs (Intel Xeon).", "r²SCAN single point with band energies, 3 runs (56 atoms, 18 k-points): from 36 s (bands at 48 k-points) to 49 s (bands at 59 k-points) on 16 vCPUs (Intel Xeon), summing to 2.0 min.", "r²SCAN+SOC single point with band energies (56 atoms, 18 k-points, with a search for the band edges over many further k-points): 49 s on 16 vCPUs (Intel Xeon).", "Together these used 55 vCPU-minutes."]}}